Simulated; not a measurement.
{"formula": "KMgVCl6", "space_group": "C2/c", "property": "refractive index and optical absorption", "method": {"name": "r²SCAN+U+rVV10 by independent particles, moved to HSE06's gap, without excitons, local fields, phonons or spin–orbit coupling", "program": "dft", "known_error": "We have no test on magnets, and in our tests on 54 other crystals with direct gaps over 1.2 eV, it missed the refractive index measured below the gap by 3% on average."}, "notes": ["In a magnet one shift for all transitions is crude, and those within an ion's own shell, which colour many such crystals, are missing.", "The onsets share the error of HSE06's gap. In our tests on 44 magnetic insulators of 3d metals, HSE06 missed the measured gap, mostly an edge of absorption, by 0.7 eV on average, and was usually too wide.", "Coordinates of k are in the reciprocal axes of the conventional cell.", "The remaining notes are on the crystal's structure and ground state.", "The crystal's structure is within 0.1 Å of space group P-31c.", "In our tests on five chlorides and bromides, the gap in r²SCAN with a U was up to 1.5 eV too narrow.", "r²SCAN+U+rVV10 can choose the wrong magnetic order, or give one to a crystal that really has none.", "With a U, an order of the d orbitals can distort a crystal far more than it really does."], "caution": "Some of these results are doubtful; see the notes after them.", "structure": {"cell": {"a": 6.341, "b": 10.983, "c": 13.501, "beta": 90.38}, "sites": [["K", "4a", 0, 0, 0], ["Mg", "4e", 0, 0.3336, 0.25], ["V", "4e", 0, 0.6677, 0.25], ["Cl", "8f", 0.1254, 0.4945, 0.8542], ["Cl", "8f", 0.1766, 0.1881, 0.853], ["Cl", "8f", 0.1921, 0.1811, 0.3523]], "relaxed_in": "r²SCAN+U+rVV10 (U = 1 eV on V)", "starting_structure": "a calculated one from the Alexandria database"}, "values": {"refractive_index_at_long_wavelengths": 1.7, "electronic_permittivity": 2.9, "refractive_index_at_589_nm": 1.74, "refractive_index_at_589_nm_by_polarisation": {"at 17° from c": 1.72, "at 17° from a": 1.74, "at 3° from b": 1.74}, "birefringence_at_long_wavelengths": 0.02, "birefringence_at_589_nm": 0.024, "abbe_number": 28, "onset_of_direct_absorption_at_1_per_μm_eV": 3.09, "onset_above_band_gap_eV": 0.09, "onset_of_direct_absorption_at_10_per_μm_eV": 4.62, "direct_absorption_at_589_nm_per_μm": 0, "efficiency_of_an_ideal_solar_cell_0.5_μm_thick_by_direct_absorption_percent": 1.4}, "ground_state": {"method": "r²SCAN+U+rVV10", "program": "dft", "energy_above_hull_meV_per_atom": 8, "magnetic_order": "ferromagnetic", "kind_of_order_is_decided_in_this_method": false}, "notes_on_the_results": {"notes": ["Every transition is moved up by 1.44 eV, which makes the least direct gap 3.01 eV, as in HSE06. That is also its band gap, to within 0.02 eV.", "The transition across r²SCAN+U+rVV10's least direct gap, at a point near k = (0.03, 1, −0.35), is forbidden or nearly so: its Kane energy 2|p|²/m is under 0.01 eV. The first transition at that point whose mean Kane energy is 1 eV or more lies 2.69 eV higher.", "Some polarisation reaches 1 per μm at 3.05 eV, but from 3.23 to 4.04 eV none does, and only at 4.15 eV do they all. The first polarisation lies along a and the last along b, 90° apart. In between, the strongest absorption falls back to 0.00 per μm, at 3.60 eV.", "Up to 10 eV, the mean ε₂, smoothed by 0.1 eV, has peaks of 0.55 at 4.3 eV, 0.74 at 4.7 eV, 2.6 at 7.3 eV and 1.5 at 8.2 eV.", "Sunlight (AM1.5G) offers 1.9 mA/cm² above the band gap of 3.00 eV, of which a film 500 nm thick on a mirror, with no reflection at its front, absorbs 0.6. With only the radiative loss of a perfect absorber with that gap, a film's efficiency would be 1.4%.", "A weaker band lies below the main absorption, and the onset at 1 per μm may be either's.", "The remaining notes are on the crystal's structure and ground state.", "The crystal's relaxation began in space group P-31c with 18 atoms in the primitive cell, and didn't keep that symmetry.", "The magnetic order is undecided, since the lowest states are too close to rank with confidence."]}, "run_times": {"this_property": ["HSE06 single point with band energies (18 atoms, 24 k-points, bands at 4 k-points, spin-polarised): 2.0 min on 16 vCPUs (Intel Xeon).", "r²SCAN+U+rVV10 single point with independent-particle optics (18 atoms, 108 k-points, 171 bands, k·p interpolation between the k-points, spin-polarised): 82 s on 16 vCPUs (Intel Xeon).", "r²SCAN+U+rVV10 single point with independent-particle optics (18 atoms, 108 k-points, 1 k-point for the optics, 42 empty bands, spin-polarised): 54 s on 16 vCPUs (Intel Xeon).", "Together these used 69 vCPU-minutes."]}}